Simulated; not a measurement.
{"formula": "Ba2CrTaS6", "space_group": "R-3m", "property": "refractive index and optical absorption", "method": {"name": "r²SCAN by independent particles, moved to HSE06's gap, without excitons, local fields, phonons or spin–orbit coupling", "program": "dft", "known_error": "We have no test on magnets, and in our tests on 54 other crystals with direct gaps over 1.2 eV, it missed the refractive index measured below the gap by 3% on average."}, "notes": ["In a magnet one shift for all transitions is crude, and those within an ion's own shell, which colour many such crystals, are missing.", "HSE06 can open a false gap in a magnetic chalcogenide, pnictide or intermetallic compound of V, Cr, Fe, Co or Ni that is really a metal, or make a real gap far too wide: in one of our tests three times the measured one.", "The onsets share the error of HSE06's gap. In our tests on 44 magnetic insulators of 3d metals, HSE06 missed the measured gap, mostly an edge of absorption, by 0.7 eV on average, and was usually too wide.", "The remaining notes are on the crystal's structure and ground state.", "r²SCAN can choose the wrong magnetic order, or give one to a crystal that really has none."], "caution": "Some of these results are doubtful; see the notes after them.", "structure": {"cell": {"a": 6.83, "c": 34.289}, "sites": [["Ba", "6c", 0, 0, 0.1204], ["Ba", "6c", 0, 0, 0.2938], ["Cr", "6c", 0, 0, 0.4146], ["Ta", "3a", 0, 0, 0], ["Ta", "3b", 0, 0, 0.5], ["S", "18h", 0.1628, 0.8372, 0.4564], ["S", "18h", 0.1666, 0.8334, 0.6256]], "relaxed_in": "r²SCAN", "starting_structure": "a calculated one from the Alexandria database"}, "values": {"refractive_index_at_long_wavelengths": 2.97, "electronic_permittivity": 8.83, "refractive_index_at_589_nm": 3.94, "refractive_index_at_589_nm_by_polarisation": {"across c": 3.85, "along c": 4.13}, "birefringence_at_long_wavelengths": 0.15, "birefringence_at_589_nm": 0.382, "abbe_number": null, "onset_of_direct_absorption_at_1_per_μm_eV": 1.77, "onset_above_band_gap_eV": 0.42, "onset_of_direct_absorption_at_10_per_μm_eV": 2.12, "direct_absorption_at_589_nm_per_μm": 9.0, "efficiency_of_an_ideal_solar_cell_0.5_μm_thick_by_direct_absorption_percent": 20.4}, "ground_state": {"method": "r²SCAN", "program": "dft", "energy_above_hull_meV_per_atom": 29, "magnetic_order": "antiferromagnetic"}, "notes_on_the_results": {"notes": ["Every transition is moved up by 0.49 eV, which makes the least direct gap 1.35 eV, as in HSE06. That is also its band gap.", "The transition across r²SCAN's least direct gap is forbidden or nearly so: its Kane energy 2|p|²/m is under 0.01 eV. The first transition at that point whose mean Kane energy is 1 eV or more lies 0.98 eV higher.", "Direct absorption that is under 1 per μm, but can still matter in a thick piece, begins at the least direct gap of 1.35 eV.", "Some polarisation reaches 1 per μm at 1.72 eV, and at 1.91 eV all of them do, a spread of 0.20 eV. By axis, it is first reached at 1.75 eV across c and 1.79 eV along c.", "Up to 8 eV, the mean ε₂, smoothed, has peaks of 12 at 2.7 eV and 7.2 at 6.6 eV.", "Light of 589 nm lies above the direct gap, so the index there is the real part of a complex one, which we haven't tested and which can change fast with the wavelength. The mean index rises by 0.1449 from 656 to 486 nm, for an Abbe number of 20.4, which doesn't count, since the crystal absorbs at or near those wavelengths.", "Sunlight (AM1.5G) offers 34.7 mA/cm² above the band gap of 1.35 eV, of which a film 500 nm thick on a mirror, with no reflection at its front, absorbs 21.3. With only the radiative loss of a perfect absorber with that gap, a film's efficiency would be 20.4%.", "The order of its spins splits polarisations that the given structure makes alike, so the spread of the onsets is unsure, and the birefringence may owe something to that order.", "The remaining notes are on the crystal's structure and ground state.", "Without a U, the gap in r²SCAN of a compound with moments on an open d shell can be several times too narrow."]}, "run_times": {"this_property": ["HSE06 single point with band energies (40 atoms, 9 k-points, bands at 5 k-points, spin-polarised): 94 s on 32 vCPUs (AMD EPYC).", "PBEsol+U single point (40 atoms, 6 k-points, spin-polarised): 37 s on 4 vCPUs (AMD EPYC).", "HSE06 single point (40 atoms, 9 k-points, spin-polarised): 5.6 min on 32 vCPUs (AMD EPYC).", "r²SCAN single point with independent-particle optics, 2 runs (40 atoms, 48 k-points, spin-polarised): 85 s (1 k-point for the optics, 138 empty bands) and 88 min (250 empty bands) on 16 vCPUs (AMD EPYC).", "Together these used 28 vCPU-hours."]}}